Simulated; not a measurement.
{"formula": "MnO", "space_group": "P6_3mc", "property": "magnetocrystalline anisotropy and orbital moments", "method": {"name": "r²SCAN with spin–orbit coupling, in the projected form, by second variation, without the spins' canting", "program": "dft", "known_error": "On insulators with first-row d³ or high-spin d⁵ ions in our tests, it missed the measured anisotropy by up to 0.35 meV per magnetic atom. On eight of those in the DFT code, second variation missed by up to 0.13 meV, which was half of that crystal's measured value, and gave the wrong sign for one with a tiny anisotropy. r²SCAN has no unique form for spins that can tilt. On 60 random magnets with small cells, in the DFT code but with older PAW data and coarser k-meshes, the spin–orbit part in its multicollinear form, which we trust less, differed from the projected form's by a median of 21%, and had the other sign for 6."}, "notes": ["These values belong to the calculated collinear order, which may well not be the real one, and another order would have others.", "Spin–orbit coupling is added to the collinear state by second variation. In r²SCAN the spin moments within atomic spheres are Mn ±3.94 μB. This calculation leaves out the U, so its moments and gap differ from the ground state's. Without spin–orbit coupling, and on a rough k-mesh, the gap is about 0.7 eV.", "The anisotropy is for 0 K, and includes the dipolar energy.", "The remaining notes are on the crystal's structure and ground state.", "In our tests on oxides of divalent Mn or Ni, the gap in r²SCAN with a U was mostly too narrow, by up to 1.8 eV.", "r²SCAN+U can choose the wrong magnetic order, or give one to a crystal that really has none."], "caution": "The crystal's structure or ground state is in some doubt; see the notes after the results.", "values": {"anisotropy_constant_MJ_per_m3": 0.1, "anisotropy_energy_meV_per_magnetic_atom": 0.017, "easy_axis": "a", "hard_axis": "[120]", "direction_is_clear_of_the_known_error": false}, "structure": {"cell": {"a": 3.363, "c": 5.431}, "sites": [["Mn", "2b", "1/3", "2/3", 0], ["O", "2b", "1/3", "2/3", 0.3781]], "relaxed_in": "r²SCAN+U (U = 1.7 eV on Mn)", "starting_structure": "a measured one from the Crystallography Open Database"}, "ground_state": {"method": "r²SCAN+U", "program": "dft", "energy_above_hull_meV_per_atom": 0, "magnetic_order": "antiferromagnetic"}, "notes_on_the_results": {"notes": ["In the calculated order, spins are opposed in 2/3 of the Mn–Mn pairs at 3.34 Å and in 2/3 at 3.36 Å. The real crystal's pattern can be another.", "The easiest direction comes out as a. Spins along c cost 0.0171 meV per magnetic atom more, and along [120], the hardest, 0.0599. The barrier between the first two is K = 0.103 MJ/m³. K is less than semilocal functionals usually miss by in an insulator, so which direction is easier isn't settled. The order has less symmetry than the crystal, and this is for the domain whose spins are reversed by the shortest step along [110] and kept by that along a.", "In meV per magnetic atom, the energy along c less that along a is made of −0.0163 from spin–orbit coupling in second variation and +0.0334 from the dipolar fields between the atoms (without a sample's shape). Half the change in each element's spin–orbit energy is Mn −0.0153, O −0.0009. That splits what two elements cause together equally between them, and would add up to the first part if second order were exact.", "Orbital moments projected on orthogonalised (Löwdin) atomic orbitals are all under 0.002 μB.", "The dipolar part is summed over the spin density of the run without spin–orbit coupling. It leaves out each atom's field on itself, taking an atom to be all the points that lie nearest to it. With touching spheres as the atoms, it would be +0.0306 meV per magnetic atom, in place of +0.0334.", "In its projected form, r²SCAN sees the spin density only along the direction that is being tested, so a tilt of the spins away from that direction has no exchange field. Symmetry lets the spins cant when they lie along some of these directions. The projected form leaves out the energy of that canting, which can exceed the whole anisotropy, and reverse its sign. Second variation in the multicollinear form, which includes canting but can also give an ion a false anisotropy, above all one of spin ½, would make the whole energy along c less that along a +0.0144 meV per magnetic atom, in place of +0.0171.", "The finest k-mesh has 1,280 points, with a smearing of 0.05 eV. The directions are compared by their free energies at that smearing. The PAW data and the cutoff, of 594 eV, are the defaults of the DFT code.", "The remaining notes are on the crystal's structure and ground state.", "The lowest calculated mixture of competing phases rests on the fitted energy of Mn, with which that metal's compounds are usually off by 0.1 eV for each of its atoms, and seldom by over 0.3. Alloys and other metal-rich compounds of Mn are left out in r²SCAN+U, and one of them might lower the mixture.", "In its magnetic order, a distortion strains the crystal by up to 1.5% and shifts atoms by up to 0.06 Å, which is averaged out in the structure that is given."]}, "run_times": {"this_property": ["r²SCAN single point, 2 runs (8 atoms, spin-polarised): 14 s (108 k-points) and 31 s (160 k-points) on 4 vCPUs (Intel Xeon).", "NumPy and SciPy, dipolar sum over the spin density: 37 s on 4 vCPUs (Intel Xeon).", "r²SCAN single point with force-theorem magnetic anisotropy, continued from the converged state, 2 runs (8 atoms, 160 k-points, 1,280-point k-mesh for the non-self-consistent bands, spin-polarised): 5.6 to 8.7 min each on 4 vCPUs (Intel Xeon).", "Together these used 63 vCPU-minutes."]}}